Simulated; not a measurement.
{"formula": "C6H20N2O8P2", "space_group": "P2_1/c", "property": "refractive index and optical absorption", "method": {"name": "r²SCAN+rVV10 by independent particles, moved to HSE06's gap, without excitons, local fields, phonons or spin–orbit coupling", "program": "dft", "known_error": "In our tests on three crystals of molecules or rare-gas atoms the refractive index was 6 to 9% too high, partly because their relaxed cells are denser than the measured ones."}, "notes": ["The onsets rest on HSE06's gap, which is too narrow in such crystals, and leave out excitons, which lower a real edge and so take back much of that error, or reverse it. In our two tests, that gap lay 0.3 and 0.4 eV above the measured edge of absorption.", "The remaining notes are on the crystal's structure and ground state.", "In a crystal of molecules, the gap in r²SCAN+rVV10 was typically 35 to 45% narrower than by G₀W₀ in our tests."], "structure": {"cell": {"a": 6.224, "b": 8.496, "c": 11.682, "beta": 102.18}, "sites": [["C", "4e", 0.0029, 0.1069, 0.0967], ["C", "4e", 0.1738, 0.1206, 0.0216], ["C", "4e", 0.2128, 0.5402, 0.472], ["H", "4e", 0.0672, 0.0329, 0.1728], ["H", "4e", 0.1076, 0.1845, 0.6866], ["H", "4e", 0.108, 0.6615, 0.9257], ["H", "4e", 0.1152, 0.2043, 0.9503], ["H", "4e", 0.1454, 0.7461, 0.7999], ["H", "4e", 0.2802, 0.6206, 0.5439], ["H", "4e", 0.3277, 0.1677, 0.0732], ["H", "4e", 0.3305, 0.5302, 0.4152], ["H", "4e", 0.3204, 0.0397, 0.4265], ["H", "4e", 0.4945, 0.1585, 0.7542], ["P", "4e", 0.3977, 0.5687, 0.155], ["O", "4e", 0.2595, 0.5403, 0.0342], ["O", "4e", 0.3384, 0.7151, 0.2157], ["O", "4e", 0.3508, 0.078, 0.3492], ["O", "4e", 0.3715, 0.0757, 0.7364], ["N", "4e", 0.0377, 0.7349, 0.8565]], "relaxed_in": "r²SCAN+rVV10", "starting_structure": "a measured one from the Crystallography Open Database"}, "values": {"refractive_index_at_long_wavelengths": 1.57, "electronic_permittivity": 2.45, "refractive_index_at_589_nm": 1.58, "birefringence_at_long_wavelengths": 0.009, "birefringence_at_589_nm": 0.01, "abbe_number": 83, "onset_of_direct_absorption_at_1_per_μm_eV": 8.35, "onset_above_band_gap_eV": 0.51, "onset_of_direct_absorption_at_10_per_μm_eV": 8.99, "direct_absorption_at_589_nm_per_μm": 0, "efficiency_of_an_ideal_solar_cell_0.5_μm_thick_by_direct_absorption_percent": 0.0}, "ground_state": {"method": "r²SCAN+rVV10", "program": "dft", "energy_above_hull_meV_per_atom": 39, "magnetic_order": "none"}, "notes_on_the_results": {"notes": ["Every transition is moved up by 1.31 eV, which makes the least direct gap 7.85 eV, as in HSE06. That is also its band gap.", "The transition across r²SCAN+rVV10's least direct gap, at Γ, is forbidden or nearly so: its Kane energy 2|p|²/m is under 0.01 eV. The first transition at that point whose mean Kane energy is 1 eV or more lies 1.68 eV higher.", "Direct absorption that is under 1 per μm, but can still matter in a thick piece, begins at the least direct gap of 7.85 eV.", "Some polarisation reaches 1 per μm at 8.13 eV, and at 8.46 eV all of them do, a spread of 0.33 eV. The first polarisation lies at 48° from c and the last at 5° from a, 50° apart."]}, "run_times": {"this_property": ["HSE06 single point with band energies (76 atoms, 12 k-points, bands at 7 k-points): 61 s on 16 vCPUs (Intel Xeon).", "r²SCAN+rVV10 single point with independent-particle optics (76 atoms, 36 k-points, 292 bands, k·p interpolation between the k-points): 69 s on 16 vCPUs (Intel Xeon).", "r²SCAN+rVV10 single point with independent-particle optics (76 atoms, 36 k-points, 1 k-point for the optics, 129 empty bands): 59 s on 16 vCPUs (Intel Xeon).", "Together these used 50 vCPU-minutes."]}}